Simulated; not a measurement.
{"formula": "Mg2In2Te5", "space_group": "P-3m1", "property": "effective masses", "method": {"name": "r²SCAN+rVV10 without spin–orbit coupling or phonons, as the bare bands' conductivity masses, averaged over each edge's carriers at 300 K", "program": "The DFT code and BoltzTraP2 26.3.1", "known_error": "In our tests against HSE06 with spin–orbit coupling, r²SCAN's mean masses were 8% off for the electrons of 12 semiconductors and 13% off for the holes of nine, which were mostly too light."}, "notes": ["A carrier's mass is the harmonic mean over directions.", "The distance to the next band is the least at one k-point, among the states within 0.1 eV of the edge.", "Spin–orbit coupling on its heavy atoms can change the masses markedly.", "Values are capped at 50 mₑ. A heavier mass is only rough, and the interpolation's noise can make it far too light.", "Coordinates of k are in the reciprocal axes of the conventional cell.", "The remaining notes are on the crystal's structure and ground state.", "Without spin–orbit coupling, a narrow gap in r²SCAN+rVV10 of a compound of Sb, Te, Hg or Tl can be too wide as well as too narrow.", "With spin–orbit coupling a gap in r²SCAN+rVV10 is usually too narrow, so it needn't be nearer the real one than the gap without."], "caution": "Some of these results are doubtful; see the notes after them.", "values": {"electron_mass_mₑ": 0.16, "electron_masses_by_direction_mₑ": {"in the ab plane": 0.15, "along c": 0.17}, "electron_density_of_states_mass_mₑ": 0.16, "effective_density_of_conduction_states_at_300_K_per_cm3": 1.6e+18, "conduction_bottom_at": "Γ", "distance_to_the_next_conduction_band_eV": 0.79, "hole_mass_mₑ": 1.2, "hole_masses_by_direction_mₑ": {"in the ab plane": 0.79, "along c": "over 50"}, "hole_density_of_states_mass_mₑ": 4.8, "effective_density_of_valence_states_at_300_K_per_cm3": 2.6e+20, "valence_top_at": "near k = (0.1, 0, 0.17)", "distance_to_the_next_valence_band_eV": 0.0}, "structure": {"cell": {"a": 4.343, "c": 17.788}, "sites": [["Mg", "2d", "1/3", "2/3", 0.0967], ["In", "2d", "1/3", "2/3", 0.6706], ["Te", "1a", 0, 0, 0], ["Te", "2d", "1/3", "2/3", 0.4049], ["Te", "2d", "1/3", "2/3", 0.8228]], "relaxed_in": "r²SCAN+rVV10", "starting_structure": "a calculated one, made by putting other elements into a structure from the Materials Project or the Crystallography Open Database and relaxing it with the learned potential PET-OMat"}, "ground_state": {"method": "r²SCAN+rVV10", "program": "dft", "energy_above_hull_meV_per_atom": 20, "magnetic_order": "none"}, "notes_on_the_results": {"notes": ["Holes, whose edge lies at a point near k = (0.1, 0, 0.17): 0.79 mₑ in the ab plane and 89 along c, with a harmonic mean of 1.18. Their density-of-states mass, with all bands and valleys, is 4.81 mₑ. At the edge's own wavevector, the next band lies 0.37 eV lower. Among the states within 0.1 eV of the edge, that vertical distance falls to zero.", "With spin–orbit coupling the valence top is at Γ, so the holes' masses may differ from these.", "The remaining notes are on the crystal's structure and ground state.", "The crystal's relaxation moved far from the starting structure."]}, "run_times": {"this_property": ["r²SCAN+rVV10 single point with band energies, 2 runs (9 atoms, 98 k-points): 10 s (bands at 1 k-point) and 13 s (bands at 27 k-points) on 4 vCPUs (AMD EPYC).", "r²SCAN+rVV10 single point with band energies, 5 runs (9 atoms, 98 k-points): from 11 s (bands at 135 k-points) to 17 s (bands at 320 k-points) on 16 vCPUs (AMD EPYC), summing to 70 s.", "BoltzTraP2, band interpolation and Boltzmann transport (9 atoms, 6 bands, 636 irreducible k-points): 22 s on 4 vCPUs (AMD EPYC).", "Together these used 22 vCPU-minutes."]}}